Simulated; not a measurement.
{"formula": "BiSbTe3", "space_group": "R3m", "property": "point defect", "of": {"defect": "Bi on Sb's site"}, "method": {"name": "r²SCAN+rVV10 supercell at one k-point, searched from several starting structures in PBEsol, corrected for its size, and set against HSE06's band edges", "program": "VASP 6.6.1, with our DFT code for the band edges and the permittivity, and pydefect 0.10.1 for the correction", "known_error": "This sort of defect wasn't checked systematically, but donors' levels deeper than 0.1 eV were 0.4 eV from measured ones on average, and anion vacancies' 0.6 eV; formation energies were 0.5 eV off for Schottky and Frenkel pairs, nearly all in halides, and a like calculation of neutral oxygen vacancies was 0.8 eV off."}, "notes": ["An electron that might trap itself beside it wasn't sought. Only the nearest neighbours are listed, so longer bonds may be left out.", "The remaining notes are on the crystal's structure and ground state.", "Without spin–orbit coupling, the gap in r²SCAN+rVV10 of a compound of Pb, Bi or Po can be far wider than the real one, as it is in PbTe and Bi₂Te₃.", "With spin–orbit coupling a gap in r²SCAN+rVV10 is usually too narrow, so it needn't be nearer the real one than the gap without."], "caution": "Some of these results are doubtful; see the notes after them.", "structure": {"cell": {"a": 4.338, "c": 31.251}, "sites": [["Bi", "3a", 0, 0, 0], ["Sb", "3a", 0, 0, 0.2046], ["Te", "3a", 0, 0, 0.3893], ["Te", "3a", 0, 0, 0.6006], ["Te", "3a", 0, 0, 0.8181]], "relaxed_in": "r²SCAN+rVV10", "starting_structure": "a calculated one from the Materials Project"}, "values": {"host_band_gap_eV": 0.64, "stable_charges": [0], "transition_levels": [], "formation_energy_with_fermi_level_at_valence_band_top_eV": {"0": -0.02}, "formation_energy_with_fermi_level_in_mid_gap_eV": -0.02, "growth_for_these_energies": {"favours_the_defect": "most", "chemical_potentials_from_elements_at_0_K_eV": {"Bi": -0.67, "Sb": -0.33}, "in_equilibrium_with": ["solid Bi₂Te₃ from the Materials Project"]}}, "ground_state": {"method": "r²SCAN+rVV10", "program": "our DFT code", "energy_above_hull_meV_per_atom": 2, "magnetic_order": "none"}, "notes_on_the_results": {"notes": ["Charges from +2 to −2 were calculated, in a supercell of 50 atoms whose images lie 11.5 Å apart. There, at one mean-value k-point, away from Γ, VASP relaxed 13 defect structures with PBEsol, and then, with r²SCAN+rVV10, the best at each charge that the defect held. A relaxation stops, often at its first step in the second functional, once it is predicted to gain under 4 meV more in the first or 8 meV in the second, and that gain is counted. One that runs out of steps may have up to 50 meV left. The size correction (after Kumagai and Oba) uses a static permittivity of 23 to 150 by axis, from our DFT code's perturbation theory with r²SCAN. That functional gives this crystal a direct gap of only 0.51 eV, so the permittivity is a rough one, from a coarse k-mesh that avoids the points of high symmetry.", "Aligned by the mean electrostatic potential, HSE06's valence-band top lies 0.14 eV below r²SCAN+rVV10's, and its conduction-band bottom 0.03 eV above r²SCAN+rVV10's, whose gap is 0.47 eV with the supercell's settings. Spin–orbit coupling is left out, and may narrow that gap by up to about 1 eV. Unless it is said below, a deep level stays put while those edges move, so its depth changes by that edge's shift.", "The defect is neutral at every Fermi level, with no level in the gap.", "At a charge of 0, it has 6 Te at 3.07 to 3.23 Å, where Sb had 6 Te at 3.01 to 3.18 Å.", "These energies put the crystal 2 meV per atom above its competing phases of other formulas, which is within the functional's error, so it is taken as level with them, which narrows the chemical potentials' range or fixes them.", "When neutral it costs about nothing, so it mixes freely with the host."]}, "run_times": {"this_property": ["Our DFT code, r²SCAN single point, 2 runs (5 atoms): 9 s (64 k-points) and 10 s (338 k-points) on 4 vCPUs.", "Our DFT code, r²SCAN single point with band energies, 4 runs (5 atoms): from 8 s (144 k-points, bands at 14 k-points) to 15 s (144 k-points, bands at 88 k-points) on 4 vCPUs, summing to 39 s.", "Our DFT code, HSE06 single point with band energies (5 atoms, 100 k-points, bands at 9 k-points): 97 s on 16 vCPUs (AMD EPYC).", "Our DFT code, r²SCAN DFPT permittivity and Born charges with their ground state (5 atoms, 50 k-points): 2.5 min on 4 vCPUs (AMD EPYC).", "Our DFT code, r²SCAN DFPT Γ-point phonons with their ground state (5 atoms, 50 k-points): 6.8 min on 4 vCPUs (Intel Xeon 6975P-C).", "pydefect, finite-size charge corrections, 12 runs: 2 to 3 s each on 4 vCPUs (Intel Xeon), summing to 31 s.", "Its runs, timed or not, include those on the perfect crystal, and any on an element, but not those behind its hull of competing phases."]}}